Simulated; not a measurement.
{"formula": "PbYbF7", "space_group": "P2_1", "property": "relaxed structure and formation energy", "method": {"name": "r²SCAN", "program": "dft", "known_error": "On oxides and halides in our tests, it missed measured formation enthalpies by 0.07 eV per atom and volumes by 1% on average. Its competing phases and elements may have used any of our builds. Put on one zero, their energies agreed within 0.13 meV per atom in nine of ten, but about one magnetic run in fifty ended in another state."}, "notes": ["The values with spin–orbit coupling rest on a further run, with no atom moved and the spins started along c. All the others leave it out. In our tests on four compounds of Pb, formation energies lay 0.12 eV per atom below measured enthalpies on average without the coupling, and 0.03 below with it.", "The hull is built from a list of measured and predicted phases of these elements, in the same method. Most of those were relaxed by a learned potential and then loosely by DFT, which in a few left the potential's cell as it was.", "Without spin–orbit coupling, which lowers free atoms of Tl, Pb, Bi and Po, the cohesive energy is too high.", "A label such as F1 counts that element's sites, in the structure's order.", "The formation energy is relative to fcc Pb, fcc Yb and F₂ molecules.", "Our list of phases has no other structure of this formula, so none was compared.", "r²SCAN binds trivalent Yb too weakly, by about 0.6 eV for each Yb atom beyond its usual error, and divalent YbCl₂ by 0.4, in our tests against measurement. It also puts Yb's filled 4f levels too high, which narrows the gap of a compound of divalent Yb or closes it.", "Beside the open 4f shell of trivalent Ce, Eu or Yb, the gap in r²SCAN usually opens at the 4f levels, and was 4 to 8 times too narrow in our tests on five oxides.", "With spin–orbit coupling a gap in r²SCAN is usually too narrow, so it needn't be nearer the real one than the gap without.", "r²SCAN can choose the wrong magnetic order, or give one to a crystal that really has none."], "caution": "Some of these results are doubtful; see the notes after them.", "structure": {"cell": {"a": 5.958, "b": 5.673, "c": 8.201, "beta": 102.6}, "sites": [["Pb", "2a", 0.1876, 0, 0.2699], ["Yb", "2a", 0.3468, 0.9925, 0.8123], ["F", "2a", 0.0347, 0.2143, 0.7352], ["F", "2a", 0.1065, 0.6979, 0.7365], ["F", "2a", 0.1192, 0.9733, 0.0131], ["F", "2a", 0.242, 0.9859, 0.5257], ["F", "2a", 0.3664, 0.3185, 0.2851], ["F", "2a", 0.4806, 0.795, 0.2926], ["F", "2a", 0.4955, 0.7122, 0.9826]], "relaxed_in": "r²SCAN", "before_relaxation": {"source": "a guess, made by putting other elements into another crystal's structure, and relaxing or resizing it with learned potentials", "space_group": "P2_1", "cell": {"a": 6.006, "b": 5.771, "c": 8.229, "beta": 103.25}, "sites": [["Pb", "2a", 0.1876, 0, 0.2727], ["Yb", "2a", 0.3465, 0.9962, 0.814], ["F", "2a", 0.0661, 0.2479, 0.7425], ["F", "2a", 0.0813, 0.7318, 0.7398], ["F", "2a", 0.125, 0.9969, 0.0153], ["F", "2a", 0.2264, 0.9956, 0.5271], ["F", "2a", 0.408, 0.2829, 0.295], ["F", "2a", 0.4433, 0.7522, 0.2984], ["F", "2a", 0.4874, 0.7273, 0.9917]]}}, "values": {"formation_energy_eV_per_atom": -2.987, "energy_above_hull_meV_per_atom": 0, "cohesive_energy_eV_per_atom": 4.21, "band_gap_eV": 1.15, "gap_is_direct": true, "least_direct_gap_eV": 1.15, "density_g_per_cm3": 6.3, "volume_Å3_per_atom": 15.03, "magnetic_order": "ferromagnetic", "kind_of_order_is_decided_in_this_method": false, "net_moment_μB_per_formula_unit": 1.0, "formation_energy_with_spin_orbit_eV_per_atom": -2.967, "band_gap_with_spin_orbit_eV": 0.83, "dimensions_of_bonding": 3, "is_polar": true, "nearest_neighbours_Å": {"Pb–F": 2.05, "Yb–F": 2.14}, "neighbours": {"Pb": "6 F at 2.05 to 2.09 Å [PbF₆ octahedron, angles 84 to 96°]", "Yb": "8 F at 2.14 to 2.35 Å [YbF₈ triangular dodecahedron]", "F1, F2, F3, F4, F5 and F6": "1 Pb at 2.05 to 2.09 Å and 1 Yb at 2.20 to 2.35 Å", "F7": "2 Yb at 2.14 and 2.17 Å (168° apart)"}, "lowest_mixture_of_other_formulas": [{"formula": "PbF4", "space_group": "I4_1/amd", "share_of_atoms": 0.556, "formation_energy_eV_per_atom": -2.059, "structure_is_from": "OQMD"}, {"formula": "YbF3", "space_group": "Pnma", "share_of_atoms": 0.444, "formation_energy_eV_per_atom": -4.123, "structure_is_from": "the Materials Project"}], "energy_above_that_mixture_meV_per_atom": -11}, "notes_on_the_results": {"notes": ["DFT reaches this structure both by itself and after a learned potential has taken the relaxation's first steps. No distortion of lower symmetry was looked for, except any that an order of spins or orbitals brings, so the crystal may be unstable against one.", "The lowest orders that were compared lie within 1 meV per magnetic atom of each other, so in this method the crystal would order only below about 10 K, if at all, unless other pairs of spins couple more strongly.", "Through its 6 F, Pb shares corners with 6 Yb. Through its 8 F, Yb shares corners with 6 Pb and 2 Yb.", "The PbF₄ in the mixture lies 20 meV per atom below a measured form, which is in space group I4/mmm (COD 1528583).", "The magnetic order is undecided, since the lowest states are too close to rank with confidence.", "The gap depends on the order: in r²SCAN and on the same k-points, another state, with opposed spins and no net moment, has a gap that is 0.09 eV wider.", "The band gap is direct, at Γ. Both edges of the gap belong to the minority spin."]}, "run_times": {"relaxation_and_ground_state": ["The learned potential PET-MAD, first guess at the structure, which DFT may not use (18 atoms): 15 s on 4 vCPUs (Intel Xeon).", "r²SCAN single point, 7 runs (18 atoms): from 10 s (24 k-points, light settings) to 55 s (36 k-points, spin-polarised) on 4 vCPUs (Intel Xeon), summing to 4.0 min.", "r²SCAN single point, 10 runs (spin-polarised): from 8 s (36 atoms, 12 k-points, light settings) to 34 s (18 atoms, 160 k-points) on 16 vCPUs, summing to 2.8 min.", "r²SCAN relaxation, 2 runs (18 atoms, spin-polarised): 14 s (36 k-points, 6 steps) and 14 s (24 k-points, 7 steps) on 16 vCPUs (AMD EPYC).", "r²SCAN single point with band energies, 3 runs (18 atoms, spin-polarised): from 21 s (160 k-points, bands at 5 k-points) to 40 s (160 k-points, bands at 99 k-points) on 16 vCPUs, summing to 82 s.", "r²SCAN+SOC single point with band energies, 2 runs (18 atoms, 24 k-points): 31 s (with a search for the band edges over many further k-points) and 87 s (bands at 15 k-points) on 16 vCPUs.", "Together these used 2.0 vCPU-hours."]}}